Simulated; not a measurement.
{"formula": "LaInO3", "space_group": "Pnma", "property": "barrier to an ion's migration", "of": {"ion": "La", "charge": 3, "mechanism": "vacancy", "path": "the easiest"}, "method": {"name": "r²SCAN in a supercell, on paths from nudged elastic bands in the learned potential PET-MAD", "program": "The DFT code, with UPET 0.3.1 and ASE 3.30 for the paths"}, "notes": ["The barrier is the least energy, above the lowest form of one isolated vacancy, at which the hops that were found join into an endless path. The energy to make the vacancy, its binding to other defects, and zero-point motion are left out.", "The supercell has 80 atoms and repeats every 11.5 Å, with the crystal's lattice held. The vacancy is made by removing La³⁺, against a uniform background charge, so no polaron goes with it. A real vacancy may take a lower charge than that.", "The potential's own values and the size corrections come from structures that the learned potential PET-MAD relaxed and DFT didn't. The potential was trained on r²SCAN, and has no notion of charge.", "Each energy has its own size correction, for the strain between the defect and its periodic copies, which the potential finds in a cell of 320 atoms. By a sum over point charges, the charge's interaction with its copies makes the barrier too high by about 1.8 eV divided by the static permittivity, which wasn't calculated.", "Fixed settings of the search for hops, unless a run says otherwise: BFGS relaxes the defect's forms to 0.015 eV/Å or for 150 steps, whichever comes first. A band starts with 5 to 9 images between its ends, and has springs of 1 eV/Å² and the improved tangent. FIRE moves it to 0.3 eV/Å or for 25 steps, and then, with its top image climbing and looser limits for the others, to 0.04 eV/Å or for 80 steps. A band that passes a resting place is split there. A top image that hasn't settled is then moved on its own, by BFGS. A hop is given up if its ends relax to other places, if over 0.12 eV/Å is left on its top image, or if an atom jumps over 2.2 Å between images. In a larger cell BFGS relaxes each form and saddle to 0.01 eV/Å or for 110 steps, with a saddle kept from moving along its band. Any band still running 120 minutes into the search is stopped, and so is any relaxation at 180 minutes.", "Fixed settings of DFT's correction of a hop: it takes up to 10 quasi-Newton steps, which start from the potential's force constants and move no atom over 0.2 Å. They end once the next is predicted to change the energy by under 0.02 eV, or 0.06 after the last that is allowed, and that change is added. A saddle whose first forces reach 0.15 eV/Å (rms) is also tested by a step off it, if any step is left.", "The remaining notes are on the crystal's structure and ground state.", "The gap in r²SCAN is typically 20 to 30% too narrow, by our tests."], "caution": "Some of these results are doubtful; see the notes after them.", "structure": {"cell": {"a": 5.949, "b": 8.252, "c": 5.734}, "sites": [["La", "4c", 0.0533, 0.25, 0.4845], ["In", "4a", 0, 0, 0], ["O", "4c", 0.4552, 0.25, 0.6129], ["O", "8d", 0.1984, 0.5598, 0.6961]], "relaxed_in": "r²SCAN", "starting_structure": "a measured one from the Crystallography Open Database"}, "values": {"barrier_eV": 3.02, "path_crosses_the_crystal": "along a", "hops_calculated_in_DFT": [{"between": "two La sites", "length_Å": 4.26, "direction": "along ⟨101⟩", "saddle_above_the_lowest_form_eV": 3.02}, {"between": "two La sites", "length_Å": 4.18, "saddle_above_the_lowest_form_eV": 3.11}, {"between": "two La sites", "length_Å": 4.01, "direction": "along ⟨101⟩", "saddle_above_the_lowest_form_eV": 3.49}], "neighbours_of_the_moving_ion": {"at_the_limiting_saddle": "4 O at 2.22 to 2.43 Å, 2 more O at 3.07 Å and 4 In at 3.11 to 3.17 Å", "nearest_other_atom_there": "O at 3.75 Å", "nearest_O_there_had_they_not_moved": "1.65 to 2.57 Å", "nearest_O_when_it_is_on_its_lattice_site": "6 at 2.38 to 2.72 Å"}, "size_correction_in_the_barrier_eV": 0.07, "by_the_learned_potential_alone": {"barrier_eV": 2.9, "energies_along_the_limiting_hop_without_size_correction_eV": [0.02, 0.33, 1.73, 2.82, 2.15, 1.34, 0.92, 0.45, 0.01], "limiting_hop_bows_by_Å": 0.4}}, "ground_state": {"method": "r²SCAN", "program": "dft", "energy_above_hull_meV_per_atom": 0, "magnetic_order": "none"}, "notes_on_the_results": {"notes": ["On the potential's vacancy and saddle, r²SCAN found forces of 0.09 eV/Å (rms). Relaxing them in r²SCAN moved atoms by up to 0.08 Å. That took 1 step for the vacancy and 1 step for the saddle.", "Joining hops into one network in all three directions takes 3.11 eV, by a calculation that rests partly on structures which only the potential relaxed.", "In the supercell the potential has 2.82 eV for the saddle that limits its own easiest path, and on the same structures, with no atom moved, a second potential, PET-OMat, has 2.78 eV.", "The search follows a limited number of forms and hops, and can miss a lower path. Of 6 candidate hops, 3 were followed to a saddle.", "The remaining notes are on the crystal's structure and ground state.", "Only estimates put some other structures of this formula higher, so one may still be lower. They rest partly on a stored DFT result in the DFT code's r²SCAN, and partly on structures that a learned potential relaxed, and DFT didn't."]}, "run_times": {"this_property": ["The learned potential PET-MAD, relaxations and nudged elastic bands for a vacancy's hops (79 atoms, at least 3 paths, minima and saddles relaxed again with 319 atoms): 7.1 min on 16 vCPUs (AMD EPYC).", "The learned potential PET-MAD, finite-difference Hessian to precondition DFT's steps, 4 runs (79 atoms): 64 to 79 s each on 4 vCPUs (Intel Xeon), summing to 4.8 min.", "r²SCAN single point, 8 runs (79 atoms, 1 k-point, charged cell): 55 to 64 s each on 4 vCPUs (AMD EPYC), summing to 7.7 min.", "Together these used 2.7 vCPU-hours."]}}